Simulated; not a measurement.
{"formula": "Sr2V2O7", "space_group": "P-1", "property": "lattice thermal conductivity", "of": {"temperature_K": 600}, "method": {"name": "the phonons' Boltzmann equation with three-phonon, four-phonon and isotope scattering, and wave-like tunnelling between branches, on forces from r²SCAN", "program": "The DFT code, phono3py 4.13 and FourPhonon 1.3, with our own scripts for the force constants", "known_error": "In our test of r²SCAN near 300 K on 7 crystals with such strongly damped phonons, it was typically a factor of 1.4 from the measured value, and mostly too low."}, "notes": ["The crystal is taken as perfectly ordered, and any mixing of its elements on one kind of site, as in a solid solution, would usually lower the conductivity, and greatly if their masses differ widely.", "The conductivity is a mean over directions, for the perfect lattice as it is at 0 K, whether or not that survives to this temperature.", "The force constants were fitted to the forces in 142 randomly displaced supercells, with Born charges found by perturbation theory with r²SCAN.", "The strongest bonds set the cubic forces' share, which says little of a loosely held atom.", "The carriers' medians are weighted by the heat that each mode carries, and that of the free path needn't be the product of the other two. These medians follow whichever modes still carry the heat, so more scattering can raise them.", "Branches are counted from the lowest at each wavevector.", "The phonons' mesh has 343 wavevectors, and a listed mode's share of the heat is that of all its equivalent wavevectors together. The modes nearest Γ also stand for the longer waves that the mesh misses, so their shares, and those of the lowest frequencies, depend on the mesh. The four-phonon rates are sampled at random, so the lifetime and share of a mode that is scattered mostly that way can be far off.", "Tunnelling between branches is in the conductivity, and is left out of the shares of the heat and of the medians.", "An element's sites are numbered in the order in which the structure lists them.", "Wavevectors q are in the reciprocal axes of the conventional cell.", "The remaining notes are on the crystal's structure and ground state.", "A crystal with this formula and space group has been made, but this one began from another, predicted structure, and needn't have the same arrangement of atoms.", "In our tests on thirteen oxides of pentavalent V, the gap in r²SCAN was from 13% narrower than the measured one to 30% wider, and more often wider."], "caution": "Some of these results are doubtful; see the notes after them.", "values": {"conductivity_W_per_m_K": 1.2, "conductivity_by_axis_W_per_m_K": {"a": 1.4, "b": 1.1, "c": 1.0}, "principal_conductivities_W_per_m_K": [1.0, 1.1, 1.5], "isotopically_pure_conductivity_W_per_m_K": 1.2, "conductivity_in_100_nm_grains_W_per_m_K": 1.1, "conductivity_by_axis_within_one_100_nm_grain_W_per_m_K": {"a": 1.3, "b": 1.1, "c": 0.98}, "frequency_below_which_heat_is_carried_in_100_nm_grains_cm-1": {"50%": 56, "90%": 554}, "percent_of_heat_by_the_lowest_three_branches_in_100_nm_grains": 61, "lattice_thermal_diffusivity_mm2_per_s": 0.45, "isochoric_heat_capacity_MJ_per_m3_K": 2.64, "heat_carriers": {"median_free_path_nm": 5.2, "median_speed_km_per_s": 2.6, "median_lifetime_ps": 1.8, "percent_of_heat_capacity_that_carries_half_the_heat": 0.7}, "frequency_below_which_heat_is_carried_cm-1": {"50%": 50, "90%": 411}, "percent_of_heat_by_frequency_cm-1": {"0 to 100": 73, "100 to 200": 11, "200 to 300": 3, "300 to 400": 2, "400 to 500": 1, "500 to 600": 1, "600 to 700": 1, "700 to 800": 1, "800 to 900": 4, "over 900": 3}, "percent_of_heat_by_branch": {"1": 26, "2": 26, "3": 13, "4": 3, "5": 2, "6": 2, "7 to 66": 28}, "modes_that_carry_the_most_heat": [{"branch": 2, "at": "q = (0, 0, 1/7)", "equivalent_wavevectors": 2, "frequency_cm-1": 24, "speed_km_per_s": 3.4, "lifetime_ps": 10, "percent_of_heat": 2.6}, {"branch": 1, "at": "q = (0, 1/7, 0)", "equivalent_wavevectors": 2, "frequency_cm-1": 15, "speed_km_per_s": 2.3, "lifetime_ps": 24, "percent_of_heat": 2.5}, {"branch": 2, "at": "q = (1/7, 0, 0)", "equivalent_wavevectors": 2, "frequency_cm-1": 24, "speed_km_per_s": 3.0, "lifetime_ps": 10, "percent_of_heat": 2.2}, {"branch": 1, "at": "q = (1/7, 0, 0)", "equivalent_wavevectors": 2, "frequency_cm-1": 22, "speed_km_per_s": 2.7, "lifetime_ps": 13, "percent_of_heat": 2.1}, {"branch": 2, "at": "q = (0, 1/7, 0)", "equivalent_wavevectors": 2, "frequency_cm-1": 19, "speed_km_per_s": 2.8, "lifetime_ps": 12, "percent_of_heat": 2.0}, {"branch": 3, "at": "q = (0, 1/7, 0)", "equivalent_wavevectors": 2, "frequency_cm-1": 38, "speed_km_per_s": 5.5, "lifetime_ps": 3.1, "percent_of_heat": 1.9}, {"branch": 3, "at": "q = (1/7, 0, 1/7)", "equivalent_wavevectors": 2, "frequency_cm-1": 45, "speed_km_per_s": 5.2, "lifetime_ps": 3.1, "percent_of_heat": 1.9}, {"branch": 1, "at": "q = (1/7, 0, 1/7)", "equivalent_wavevectors": 2, "frequency_cm-1": 21, "speed_km_per_s": 2.7, "lifetime_ps": 11, "percent_of_heat": 1.9}], "heat_capacity_weighted_anharmonic_linewidth_percent_of_frequency": 7.9, "cubic_forces_at_classical_thermal_displacements_percent_of_harmonic": 21, "four_phonon_percent_of_heat_carrying_phonons_scattering": 26, "tunnelling_percent_of_conductivity": 46}, "structure": {"cell": {"a": 6.844, "b": 7.13, "c": 7.233, "alpha": 88.55, "beta": 63.9, "gamma": 84.57}, "sites": [["Sr", "2i", 0.2142, 0.4235, 0.2256], ["Sr", "2i", 0.2486, 0.8496, 0.8225], ["V", "2i", 0.2193, 0.9405, 0.3467], ["V", "2i", 0.3191, 0.3382, 0.7292], ["O", "2i", 0.0319, 0.9031, 0.6233], ["O", "2i", 0.1496, 0.212, 0.9305], ["O", "2i", 0.1827, 0.4378, 0.599], ["O", "2i", 0.2351, 0.7798, 0.1798], ["O", "2i", 0.3848, 0.1087, 0.2311], ["O", "2i", 0.3891, 0.5122, 0.8412], ["O", "2i", 0.448, 0.8088, 0.4254]], "relaxed_in": "r²SCAN", "starting_structure": "a guess, made by putting other elements into another crystal's structure, and relaxing or resizing it with learned potentials"}, "ground_state": {"method": "r²SCAN", "program": "dft", "energy_above_hull_meV_per_atom": 14, "magnetic_order": "none"}, "notes_on_the_results": {"notes": ["The direction of the lowest principal value lies 32° from c.", "The conductivity would be 26% higher without four-phonon scattering, and unchanged in the relaxation-time approximation.", "Our own correction for the longest sound waves, which phono3py's mesh samples poorly, gives 8% of the conductivity.", "The grains' walls are taken to scatter every phonon. The conductivity in grains includes 0.55 W/(m K) of tunnelling, which was calculated again with the walls' scattering added to the modes' widths. The values by axis within one grain include tunnelling.", "Tunnelling isn't calculated again for the mean values without four-phonon scattering and with one isotope of each element, but is held at 0.55 W/(m K).", "By the fitted force constants, the lowest optical mode at Γ is 54 cm⁻¹, with 69% of its kinetic energy on Sr (38% on Sr2 and 31% on Sr1) and 22% on O; and the lowest mode of the waves that double the cell, at q = (0, 1/2, 0), is 44 cm⁻¹, with 63% of its kinetic energy on Sr (52% on Sr1 and 11% on Sr2), 22% on O and 15% on V (14% on V2). A mode can be low because its atoms are heavy, so these shares needn't show which atom is held most loosely.", "At 600 K its phonons are strongly damped. Heat then also shifts their frequencies, which is left out, and can change the value by a third or more.", "A separate calculation of its harmonic spectrum, by frozen waves, found no imaginary mode at its own wavevectors.", "The remaining notes are on the crystal's structure and ground state.", "The crystal lies 14 meV per atom above another structure of this formula, in space group P4_1."]}, "run_times": {"this_property": ["Drawing of randomly displaced supercells: 5 s on 4 vCPUs (AMD EPYC).", "r²SCAN single point, 120 runs: from 7 s (110 atoms, 2 k-points) to 39 s (110 atoms, 2×2×2 k-mesh) on 16 vCPUs (AMD EPYC), summing to 28 min.", "r²SCAN single point, 26 runs: from 16 s (66 atoms, 2 k-points) to 26 s (66 atoms, 4 k-points) on 4 vCPUs (AMD EPYC), summing to 9.7 min.", "r²SCAN DFPT permittivity and Born charges with their ground state (22 atoms, 36 k-points, further k-points of its own for the field's response): 17 s on 16 vCPUs (AMD EPYC).", "phono3py and FourPhonon, phonon Boltzmann transport with three-phonon scattering and randomly sampled four-phonon processes, after a fit of force constants to given forces (22 atoms, 343 three-phonon q-points): 21 min on 16 vCPUs (AMD EPYC).", "Together these used 14 vCPU-hours."]}}